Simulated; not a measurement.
{"formula": "Ag8Zn4In", "space_group": "C2/m", "property": "optical response and colour of a metal", "method": {"name": "r²SCAN", "program": "dft", "known_error": "In our tests on 21 metals, its reflectance near 633 nm missed the measured one by 4 percentage points in the median, but by 19 to 28 in copper, TiN and AuAl₂, and in an earlier test by 38 in VN."}, "notes": ["The spectrum is that of independent particles, without local fields or spin–orbit coupling. The free electrons' damping isn't calculated, but taken as 0.1 eV. The transitions between bands are smeared by 0.1 eV, and their lifetimes, which would smooth peaks and dips, are left out.", "A reflectance is a flat surface's at normal incidence, and the colour is that of its mirror reflection in daylight. They and ε are means over polarisations. The film is free-standing and has that mean ε, and the sunlight is AM1.5G. The sphere is far smaller than the wavelength, and a value for a range is a mean over photon energy.", "r²SCAN puts the filled d bands of Ag too high, so any transitions from them begin too low, in a true metal by some tenths of an eV.", "The lowest plasmon is taken as the first energy at which ε₁ rises through zero with an ε₂ under 2, or under 5 if that zero is sharp. The strongest peak of energy loss can lie far higher. Over 8 eV ε₁ often grazes zero, so the plasmon can be many eV wide, and another zero could have counted. Its energy hasn't been tested against measurement."], "structure": {"cell": {"a": 9.156, "b": 4.218, "c": 11.334, "beta": 98.8}, "sites": [["Ag", "4i", 0.0725, 0, 0.7609], ["Ag", "4i", 0.2437, 0, 0.3202], ["Ag", "4i", 0.3149, 0, 0.0791], ["Ag", "4i", 0.4408, 0, 0.6075], ["Zn", "4i", 0.1431, 0, 0.5376], ["Zn", "4i", 0.3741, 0, 0.8315], ["In", "2a", 0, 0, 0]], "relaxed_in": "r²SCAN", "starting_structure": "a calculated one from the Alexandria database"}, "values": {"unscreened_plasma_energy_of_free_electrons_eV": 7.6, "least_unscreened_plasma_energy_over_polarisations_eV": 7.07, "polarisation_of_plasmon_and_onset": "in the direction in which the crystal conducts best", "lowest_plasmon_eV": 8.49, "interband_onset_eV": null, "reflectance_percent": {"450 nm": 72, "550 nm": 75, "633 nm": 77, "650 nm": 77}, "permittivity_at_633_nm": {"ε1": -17, "ε2": 13}, "interband_ε2": {"0.5 eV": 91, "0.75 eV": 60, "1 eV": 22, "1.25 eV": 13, "1.5 eV": 11, "2 eV": 12, "3 eV": 6.4, "5 eV": 3.2}, "plasmonic_quality_−ε1/ε2_at_633_nm": 1.3, "colour_CIELAB": {"L*": 89, "a*": 0, "b*": 3, "C*": 3}, "sunlight_absorbed_by_an_opaque_piece_percent": 18, "daylight_through_a_10_nm_film_percent": 29, "width_of_hyperbolic_range_eV": 0.0, "absorption_of_a_small_sphere_in_water_um2_per_um3": {"400 to 700 nm": 17, "700 to 1350 nm": 1.8}, "mean_interband_ε2_from_800_to_2500_nm": 35}, "ground_state": {"method": "r²SCAN", "program": "dft", "energy_above_hull_meV_per_atom": 30, "magnetic_order": "none"}, "notes_on_the_results": {"notes": ["The free electrons' plasma energy is 7.60 eV (7.9 at 20° from c, 7.8 along b and 7.1 at 11° from a). The plasmon is given for light polarised in the direction in which the crystal conducts best. With the transitions between bands, the lowest plasmon lies at 8.49 eV, where that polarisation's ε₁ rises through zero and ε₂, with the free electrons' part, is 2.0.", "For light polarised in the direction in which the crystal conducts best, the ε₂ of the transitions between bands is already over 1 at 0.3 eV, the lowest energy that is looked at, so no onset is given. A clear window, in which it stays under 1 just above the plasmon, is looked for only where the plasmon lies under 5 eV.", "At 633 nm, depending on the polarisation, the reflectance runs from 74 to 79%, a contrast of 5 points.", "The absorption of a small sphere of it in water has no strong, clear peak between 0.5 and 5 eV, but rises to 134 μm² per μm³ by 5 eV. The sphere's plasmon needs ε₁ near −3.5 and a small ε₂."]}, "run_times": {"this_property": ["r²SCAN single point with independent-particle optics (13 atoms, 288 k-points, 144-point k-mesh for the optics, 174 bands, k·p interpolation between the k-points): 83 s on 16 vCPUs (AMD EPYC)."]}}